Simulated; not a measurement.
{"formula": "Ga3AlO6", "space_group": "R-3", "property": "point defect", "of": {"defect": "Cl on O's site", "site": ["O", "18f", 0.0109, 0.6955, 0.1246]}, "method": {"name": "r²SCAN supercell at one k-point, searched from several starting structures in PBEsol, relaxed in VASP, given its energies by single points in our DFT code, corrected for its size, and set against HSE06's band edges, with VASP's changes of energy in a larger supercell of 220 atoms", "program": "VASP 6.6.1 for the supercells' structures, with our DFT code for their energies, our DFT code for the band edges and the permittivity, and pydefect 0.10.1 for the correction", "known_error": "Twenty donors' levels were 0.15 eV from measured ones on average, but the seven deeper than 0.1 eV were 0.4 off and the worst 1.4; formation energies were 0.5 eV off for Schottky and Frenkel pairs, nearly all in halides, and a like calculation of neutral oxygen vacancies was 0.8 eV off; those tests had no larger supercell. All those tests but the oxygen vacancies' had VASP's energies for the supercells, and not our DFT code's. The cells weren't relaxed again in our DFT code, which would usually change the energies only slightly."}, "notes": ["Only the nearest neighbours are listed, so longer bonds may be left out. An element's sites are numbered in the order in which the structure lists them. HSE06 often makes so wide a gap too narrow, by a few tenths of an eV or, in the widest, by over 2 eV, so levels may lie further from one edge or both than is given, and one just inside the true gap may be missed. The edges' error also passes into the formation energies of charged states, and of those with a shallow or localised carrier.", "The remaining notes are on the crystal's structure and ground state.", "The gap in r²SCAN is typically 20 to 30% too narrow, by our tests."], "caution": "Some of these results are doubtful; see the notes after them.", "values": {"host_band_gap_eV": 5.28, "stable_charges": [1, 0], "transition_levels": [{"charges": "+1/0", "above_valence_band_eV": 5.25, "below_conduction_band_eV": 0.02, "kind": "shallow donor"}], "formation_energy_with_fermi_level_at_valence_band_top_eV": {"+1": -0.62, "0": 4.63}, "formation_energy_with_fermi_level_in_mid_gap_eV": 2.02, "growth_for_these_energies": {"favours_the_defect": "most", "chemical_potentials_from_elements_at_0_K_eV": {"Cl": -1.74, "O": -3.36}, "in_equilibrium_with": ["the phases into which the crystal would decompose, in its place", "solid Ga₂O₃ from the Materials Project", "solid GaO from our own calculations", "solid GaOCl from the Materials Project"]}}, "structure": {"cell": {"a": 4.929, "c": 26.675}, "sites": [["Ga", "6c", 0, 0, 0.0737], ["Ga", "6c", 0, 0, 0.1784], ["Ga", "6c", 0, 0, 0.3213], ["Al", "6c", 0, 0, 0.4258], ["O", "18f", 0.001, 0.2994, 0.3759], ["O", "18f", 0.0109, 0.6955, 0.1246]], "relaxed_in": "r²SCAN", "starting_structure": "an ordered model of a disordered alloy, made by putting other elements into a structure from the Materials Project or the Crystallography Open Database and relaxing it with the learned potential PET-OMat"}, "ground_state": {"method": "r²SCAN", "program": "our DFT code", "energy_above_hull_meV_per_atom": 21, "magnetic_order": "none"}, "notes_on_the_results": {"notes": ["Charges from +1 to −1 were calculated, in a supercell of 80 atoms whose images lie 9.9 Å apart. There, at one mean-value k-point, away from Γ, VASP relaxed 30 defect structures with PBEsol, and then, with r²SCAN, the best at each charge that the defect held. A relaxation stops, often at its first step in the second functional, once it is predicted to gain under 4 meV more in the first or 8 meV in the second, and that gain is counted. One that runs out of steps may have up to 50 meV left. The size correction (after Kumagai and Oba) uses a static permittivity of 11.5 to 16.3 by axis. Each of two sites of O had its own search through the charges. The numbers here are for the site O2, on which the defect costs least in r²SCAN, to within 0.05 eV, at a charge of +1.", "Aligned by the mean electrostatic potential, HSE06's valence-band top lies 0.82 eV below r²SCAN's, and its conduction-band bottom 0.25 eV above r²SCAN's, whose gap is 4.21 eV with the supercell's settings. Unless it is said below, a deep level stays put while those edges move, so its depth changes by that edge's shift.", "The formation energies and levels are from single points in our DFT code with r²SCAN, at the same k-point, on the structures that VASP relaxed: the perfect cell's and the defect's at charges of +1 and −1. The elements' energies are our DFT code's too, as the chemical potentials are. The structures, the spins, the orbitals that decide which states count, the band masses and the changes in the larger supercell are VASP's. So are r²SCAN's own gap and band edges above. Any other structure's energy is VASP's, plus the two codes' difference at the nearest of those charges.", "With r²SCAN, VASP also relaxed the states that are stable or nearly so in a larger supercell, of 220 atoms whose images lie 13.0 Å apart, and corrected them likewise. That changed their energies by −0.03 eV at +1. The results include those changes, while the structures and any other state's energy are the first cell's. Counting from the valence-band top, the first cell alone gave (+1/0) shallow, about 0.024 eV from the conduction-band bottom by a hydrogen-like model.", "The level (+1/0) is shallow: no deeper state of its electron was found by a search that began in PBEsol, and a hydrogen-like model with a calculated band mass of 0.3 free-electron masses binds it by roughly 0.024 eV.", "At a charge of +1, it has 1 Al at 2.17 Å and 3 Ga at 2.20 to 2.35 Å, where O had 1 Al at 1.87 Å and 3 Ga at 1.92 to 2.10 Å.", "These energies put the crystal 21 meV per atom above its competing phases of other formulas, which is within the functional's error, so it is taken as level with them, which narrows the chemical potentials' range or fixes them.", "At a charge of −1 the extra electrons spread widely from each of the search's usual starting structures that settled in PBEsol, whose conduction band lies too low. So four distorted starting structures were relaxed again at a k-point where that band lies 0.80 eV higher. The lowest structure that kept those electrons localised was relaxed in r²SCAN at the usual k-point, and kept them there too.", "The levels on the other site are only for information, and are from r²SCAN's energies in the first supercell, counted from HSE06's valence-band top. On O1 it costs 0.30 eV more in mid-gap, and has (+1/0) shallow, about 0.024 eV from the conduction-band bottom by a hydrogen-like model.", "With the Fermi level at the valence-band top, the formation energy is 11.24 eV at a charge of −1. By these runs that charge is never stable, and in a larger cell the defect may not keep it.", "Cl₂ and O₂ are taken as no richer than at 1000 K and 1 bar, and all else is at 0 K. With the Fermi level less than 0.62 eV above the valence-band top its energy is below zero, so it would form until it had pushed the Fermi level back. The supercell's shape and volume were held, and the strain around this Cl reaches its images, so the formation energies may be too high or too low."]}, "run_times": {"this_property": ["Our DFT code, r²SCAN single point, 4 runs: from 4 s (20 atoms, 50 k-points) to 39 s (80 atoms, 1 k-point, charged cell) on 4 vCPUs, summing to 1.9 min.", "Our DFT code, HSE06 single point with band energies (20 atoms, 32 k-points, bands at 2 k-points): 32 s on 16 vCPUs (AMD EPYC).", "Our DFT code, r²SCAN single point with band energies (20 atoms, 108 k-points, bands at 4 k-points): 10 s on 4 vCPUs (AMD EPYC).", "Our DFT code, r²SCAN DFPT Γ-point phonons, permittivity and Born charges with their ground state (20 atoms, 50 k-points, further k-points of its own for the field's response): 22 s on 16 vCPUs (AMD EPYC).", "pydefect, finite-size charge corrections, 40 runs: 2 to 4 s each on 4 vCPUs, summing to 96 s.", "Its runs, timed or not, include those on the perfect crystal, and any on an element, but not those behind its hull of competing phases."]}}